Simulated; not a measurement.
{"formula": "C18H22Br4Hg2S2", "space_group": "P-1", "property": "band gap", "method": {"name": "HSE06, without phonons or spin–orbit coupling, but for the values that name the coupling", "program": "dft", "known_error": "In our tests on 150 semiconductors to which it gave 1 to 4 eV, HSE06 missed the measured gap by 0.3 eV on average, and was up to about 1 eV too narrow in ionic ones."}, "notes": ["HSE06's band edges were sought on its k-mesh, at points where the ground state's bands lie at or near their edges, and where its own levels pointed to a narrower gap. So a place that symmetry doesn't fix is usually taken from those bands, and is only rough.", "The change that spin–orbit coupling makes to the gap is from HSE06 made self-consistent with it.", "Coordinates of k are in the reciprocal axes of the conventional cell."], "structure": {"cell": {"a": 7.704, "b": 8.598, "c": 9.73, "alpha": 71.22, "beta": 73.22, "gamma": 91.5}, "sites": [["Hg", "2i", 0.2342, 0.5121, 0.0487], ["C", "2i", 0.0191, 0.833, 0.2841], ["C", "2i", 0.065, 0.1488, 0.5753], ["C", "2i", 0.0772, 0.1464, 0.8207], ["C", "2i", 0.2083, 0.7863, 0.2499], ["C", "2i", 0.2417, 0.1079, 0.5407], ["C", "2i", 0.2538, 0.1044, 0.7863], ["C", "2i", 0.3359, 0.0848, 0.6466], ["C", "2i", 0.4127, 0.5215, 0.3297], ["C", "2i", 0.4092, 0.5204, 0.4867], ["H", "2i", 0.0086, 0.8337, 0.5074], ["H", "2i", 0.0136, 0.1617, 0.93], ["H", "2i", 0.2907, 0.8437, 0.1302], ["H", "2i", 0.2802, 0.8166, 0.3214], ["H", "2i", 0.3048, 0.0952, 0.4304], ["H", "2i", 0.297, 0.4296, 0.5746], ["H", "2i", 0.3263, 0.0862, 0.8696], ["H", "2i", 0.3836, 0.6409, 0.498], ["H", "2i", 0.4348, 0.401, 0.3176], ["H", "2i", 0.4723, 0.0492, 0.6211], ["H", "2i", 0.5186, 0.6146, 0.2373], ["S", "2i", 0.1935, 0.56, 0.3001], ["Br", "2i", 0.1527, 0.6626, 0.8072], ["Br", "2i", 0.4008, 0.242, 0.0886]], "relaxed_in": "r²SCAN+rVV10", "starting_structure": "a measured one from the Crystallography Open Database"}, "values": {"band_gap_eV": 3.91, "gap_type": "indirect, but nearly direct", "valence_top_at": "near k = (0.06, 0.54, 0.31)", "conduction_bottom_at": "near k = (0.11, 0.25, 0.13)", "least_direct_gap_eV": 3.93, "least_direct_gap_at": "near k = (0.06, 0.46, 0.31)", "band_gap_with_spin_orbit_eV": 3.9, "least_direct_gap_with_spin_orbit_eV": 3.92}, "ground_state": {"method": "r²SCAN+rVV10", "program": "dft", "energy_above_hull_meV_per_atom": 86, "band_gap_eV": 3.15, "band_gap_with_spin_orbit_eV": 3.13, "magnetic_order": "none"}, "notes_on_the_results": {"notes": ["At their nearest, the two edges' k-points lie 0.22 Å⁻¹ apart."]}, "run_times": {"this_property": ["HSE06 single point with band energies, 2 runs (48 atoms): 33 s (8 k-points, bands at 3 k-points) and 45 s (12 k-points, bands at 9 k-points) on 16 vCPUs (AMD EPYC).", "HSE06+SOC single point with band energies (48 atoms, 8 k-points, bands at 3 k-points): 3.0 min on 32 vCPUs (AMD EPYC).", "Together these used 2.0 vCPU-hours."]}}